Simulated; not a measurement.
{"formula": "Rh2CrGa", "space_group": "I4/mmm", "property": "plasma frequency and Fermi velocity", "method": {"name": "r²SCAN", "program": "The DFT code and BoltzTraP2 26.3.1", "known_error": "In our tests on 28 metals, its plasma frequencies missed the measured ones by 13% in the median and were mostly too high, most of all in the magnets Fe and FeSn, at 1.7 and 2.6 times the measured."}, "notes": ["BoltzTraP2 interpolated the bands from 4015 irreducible k-points. The sums over the Fermi surface are at 300 K, without spin–orbit coupling, averaged over magnetic domains. The plasma frequency is Drude's, unscreened. All electrons are taken to have one mean free path λ, which isn't calculated. Correlations that make electrons heavier are left out.", "These are the figures of the magnetic order that is given, and can change much with that order.", "The remaining notes are on the crystal's structure and ground state.", "r²SCAN can give a metal moments that are too large, or that the real one lacks, and can choose the wrong order."], "values": {"plasma_frequency_eV": 2.28, "rms_fermi_velocity_1e5_m_per_s": 2.57, "resistivity_times_mean_free_path_1e-16_ohm_m2": 27.3, "lowest_plasma_frequency_eV": 1.64, "highest_plasma_frequency_eV": 3.21, "resistivity_times_mean_free_path_along_best_axis_1e-16_ohm_m2": 16.2, "resistivity_times_mean_free_path_along_worst_axis_1e-16_ohm_m2": 41.8}, "structure": {"cell": {"a": 4.076, "c": 6.538}, "sites": [["Rh", "4d", 0, 0.5, 0.25], ["Cr", "2a", 0, 0, 0], ["Ga", "2b", 0, 0, 0.5]], "relaxed_in": "r²SCAN", "starting_structure": "a calculated one from the Open Quantum Materials Database"}, "ground_state": {"method": "r²SCAN", "program": "dft", "energy_above_hull_meV_per_atom": 0, "magnetic_order": "antiferromagnetic"}, "notes_on_the_results": {"notes": ["The plasma frequency is 1.64 eV in the ab plane and 3.21 along c, with a root mean square of 2.28. On their own k-mesh, these sums have 0.41 states per eV and atom at the Fermi level.", "The resistivity times λ is 41.8 × 10⁻¹⁶ Ω m² in the ab plane and 16.2 along c, with a harmonic mean of 27.3."]}, "run_times": {"this_property": ["r²SCAN single point with band energies, 13 runs (8 atoms, 2,304 k-points, spin-polarised): from 36 s (bands at 671 k-points) to 56 s (bands at 670 k-points) on 16 vCPUs (AMD EPYC), summing to 9.4 min.", "BoltzTraP2, band interpolation and Boltzmann transport, 3 runs (8 atoms, 14 bands): from 5 s (199 irreducible k-points) to 11 s (1,342 irreducible k-points) on 4 vCPUs (Intel Xeon), summing to 23 s.", "BoltzTraP2, band interpolation and Boltzmann transport (8 atoms, 14 bands, 4,015 irreducible k-points): 46 s on 32 vCPUs (Intel Xeon).", "Together these used 2.9 vCPU-hours."]}}